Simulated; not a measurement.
{"formula": "Ba3Sc2TeO9", "space_group": "P6_3mc", "property": "relaxed structure and formation energy", "method": {"name": "r²SCAN", "program": "dft", "known_error": "On oxides and halides in our tests, it missed measured formation enthalpies by 0.07 eV per atom and volumes by 1% on average. Its competing phases and elements may have used any of our builds. Put on one zero, their energies agreed within 0.13 meV per atom in nine of ten, but about one magnetic run in fifty ended in another state."}, "notes": ["A learned potential took the relaxation's first steps, and DFT finished it. No distortion of lower symmetry was looked for, except any that an order of spins or orbitals brings, so the crystal may be unstable against one.", "The values with spin–orbit coupling rest on a further run, with no atom moved. All the others leave it out.", "The hull is built from a list of measured and predicted phases of these elements, in the same method. Most of those were relaxed by a learned potential and then loosely by DFT, which in a few left the potential's cell as it was.", "In our tests the cohesive energies of 22 transition metals missed by 0.4 eV per atom on average, and a compound carries its elements' errors in proportion.", "A label such as Ba1 counts that element's sites, in the structure's order.", "The formation energy is relative to bcc Ba, hcp Sc (ferromagnetic in r²SCAN, unlike the real metal; the moments lower that metal by about 40 meV per Sc atom), trigonal Te and O₂ molecules.", "Our list of phases has no other structure of this formula, so none was compared.", "The gap in r²SCAN is typically 20 to 30% too narrow, by our tests."], "structure": {"cell": {"a": 5.89, "c": 14.598}, "sites": [["Ba", "2a", 0, 0, 0], ["Ba", "2b", "1/3", "2/3", 0.1515], ["Ba", "2b", "1/3", "2/3", 0.836], ["Sc", "2a", 0, 0, 0.2405], ["Sc", "2b", "1/3", "2/3", 0.5986], ["Te", "2b", "1/3", "2/3", 0.4018], ["O", "6c", 0.1631, 0.8369, 0.6629], ["O", "6c", 0.1765, 0.8235, 0.3286], ["O", "6c", 0.4838, 0.5162, 0.4839]], "relaxed_in": "r²SCAN", "before_relaxation": {"source": "a guess, made by putting other elements into another crystal's structure, and relaxing or resizing it with learned potentials", "space_group": "P6_3mc", "cell": {"a": 5.89, "c": 14.607}, "sites": [["Ba", "2a", 0, 0, 0], ["Ba", "2b", "1/3", "2/3", 0.1524], ["Ba", "2b", "1/3", "2/3", 0.8351], ["Sc", "2a", 0, 0, 0.2393], ["Sc", "2b", "1/3", "2/3", 0.5968], ["Te", "2b", "1/3", "2/3", 0.4005], ["O", "6c", 0.1633, 0.8367, 0.6615], ["O", "6c", 0.1764, 0.8236, 0.3266], ["O", "6c", 0.4842, 0.5158, 0.4828]]}}, "values": {"formation_energy_eV_per_atom": -2.978, "energy_above_hull_meV_per_atom": 0, "cohesive_energy_eV_per_atom": 5.78, "band_gap_eV": 3.98, "gap_is_direct": true, "least_direct_gap_eV": 3.98, "density_g_per_cm3": 5.86, "volume_Å3_per_atom": 14.62, "magnetic_order": "none", "formation_energy_with_spin_orbit_eV_per_atom": -2.973, "band_gap_with_spin_orbit_eV": 3.98, "least_direct_gap_with_spin_orbit_eV": 3.98, "dimensions_of_bonding": 3, "is_polar": true, "nearest_neighbours_Å": {"Te–O": 1.92, "Sc–O": 1.97, "Ba–O": 2.85}, "neighbours": {"Ba1 and Ba3": "12 O at 2.85 to 3.08 Å", "Ba2": "12 O (6 at 2.95, 3 at 3.04 and 3 at 3.08 Å) [BaO₁₂ cuboctahedron]", "Sc1": "6 O (3 at 2.01 and 3 at 2.21 Å) [ScO₆ octahedron]", "Sc2": "6 O (3 at 1.97 and 3 at 2.27 Å) [ScO₆ octahedron, uneven bonds, angles 72 to 99°]", "Te": "6 O (3 at 1.92 and 3 at 1.95 Å) [TeO₆ octahedron, angles 86 to 92°]", "O1": "2 Sc at 1.97 and 2.01 Å (174° apart) and 4 Ba (1 at 2.90, 2 at 2.95 and 1 at 3.07 Å)", "O2 and O3": "1 Te at 1.92 to 1.95 Å, 1 Sc at 2.21 to 2.27 Å (Te–O–Sc 85 to 178°) and 4 Ba at 2.85 to 3.08 Å"}, "shortest_distances_of_other_pairs_Å": {"Ba–Sc": 3.47, "Sc–Sc": 3.98}, "lowest_mixture_of_other_formulas": [{"formula": "Ba3TeO6", "space_group": "P-1", "share_of_atoms": 0.667, "formation_energy_eV_per_atom": -2.497, "structure_is_by_analogy": true}, {"formula": "Sc2O3", "space_group": "Ia-3", "share_of_atoms": 0.333, "formation_energy_eV_per_atom": -3.857, "structure_is_from": "the Materials Project"}], "energy_above_that_mixture_meV_per_atom": -27}, "notes_on_the_results": {"notes": ["Through its 12 O, Ba1 shares faces with 6 Ba, 5 Sc and 3 Te, and corners with 12 Ba. Through its 12 O, Ba2 shares faces with 7 Ba, 6 Sc and 1 Te, and corners with 9 Ba and 3 Te. Through its 12 O, Ba3 shares faces with 7 Ba, 4 Sc and 3 Te, and corners with 9 Ba and 3 Sc. Through its 6 O, Sc1 shares faces with 8 Ba, and corners with 3 Sc (Sc–O–Sc 174°) and 3 Te. Through its 6 O, Sc2 shares faces with 7 Ba and 1 Te, and corners with 3 Ba and 3 Sc (Sc–O–Sc 174°). Through its 6 O, Te shares faces with 7 Ba and 1 Sc, and corners with 3 Ba and 3 Sc.", "The relaxed crystal is itself among the listed phases, one built by analogy with a form of Ba₃Fe₂TeO₉.", "No moments survive from a start with parallel spins.", "The band gap is direct, at Γ."]}, "run_times": {"relaxation_and_ground_state": ["The learned potential PET-MAD, first guess at the structure, which DFT may not use (30 atoms): 21 s on 4 vCPUs (Intel Xeon).", "r²SCAN single point, 2 runs (30 atoms, 32 k-points): 19 s and 38 s (spin-polarised) on 4 vCPUs (AMD EPYC).", "r²SCAN single point (30 atoms, 147 k-points): 19 s on 16 vCPUs (AMD EPYC).", "r²SCAN relaxation (30 atoms, 32 k-points, 5 steps): 13 s on 16 vCPUs (AMD EPYC).", "r²SCAN single point with band energies (30 atoms, 32 k-points, bands at 40 k-points): 28 s on 16 vCPUs (AMD EPYC).", "r²SCAN single point with band energies (30 atoms, 32 k-points, bands at 3 k-points): 24 s on 4 vCPUs (AMD EPYC).", "r²SCAN+SOC single point with band energies (30 atoms, 32 k-points, bands at 8 k-points): 43 s on 16 vCPUs (AMD EPYC).", "Together these used 34 vCPU-minutes."]}}